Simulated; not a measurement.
{"formula": "NaCaBe2(BO3)2F", "space_group": "Cc", "property": "dielectric response", "method": {"name": "r²SCAN perturbation theory, at 0 K", "program": "dft", "known_error": "In our tests against measurements, in r²SCAN, electronic permittivities of main-group and closed-shell compounds were typically 4% too high (65 crystals), and static ones under 20 were 4% off (85, mostly measured at room temperature)."}, "notes": ["The indices and the reflectance, at normal incidence, hold well below the gap and above the vibrations, and the polarisability is by Clausius and Mossotti's relation. A single permittivity is a mean over directions, and the single index and the reflectance follow from the mean electronic permittivity. The principal indices are listed lowest first, and the birefringence is their spread.", "Tensors have x along a and y in the plane of a and b, and a Born tensor is that of the atom at its site's listed position, with a row for each direction of the field. An element's sites are numbered in the structure's order.", "The listed frequencies are harmonic, at Γ and transverse, with each degenerate set given once. Stability away from Γ wasn't calculated.", "The static permittivity is for a cell that keeps its shape, so it leaves out any part from a piezoelectric strain.", "The remaining notes are on the crystal's structure and ground state.", "The gap in r²SCAN is typically 20 to 30% too narrow, by our tests."], "structure": {"cell": {"a": 4.625, "b": 8.007, "c": 14.153, "beta": 89.69}, "sites": [["Na", "4a", 0, 0.005, 0], ["Ca", "4a", 0.0119, 0.01, 0.2511], ["Be", "4a", 0.0072, 0.3189, 0.1135], ["Be", "4a", 0.0354, 0.3399, 0.8892], ["B", "4a", 0.0266, 0.3188, 0.3625], ["B", "4a", 0.4896, 0.1529, 0.1399], ["O", "4a", 0.1464, 0.4749, 0.3672], ["O", "4a", 0.1956, 0.1797, 0.3771], ["O", "4a", 0.2407, 0.2035, 0.8386], ["O", "4a", 0.2811, 0.3303, 0.6271], ["O", "4a", 0.3101, 0.2829, 0.1664], ["O", "4a", 0.3665, -0.0032, 0.1314], ["F", "4a", 0.1085, 0.3078, 0.0018]], "relaxed_in": "r²SCAN", "starting_structure": "a measured one from the Crystallography Open Database"}, "values": {"static_permittivity": 7.62, "electronic_permittivity": 2.55, "ionic_permittivity": 5.06, "refractive_index": 1.6, "principal_refractive_indices": [1.547, 1.622, 1.625], "birefringence": 0.078, "reflectance_below_the_gap": 0.053, "electronic_polarisability_Å3_per_formula_unit": 10.7, "static_permittivity_tensor": [[7.01, 0, -0.62], [0, 7.91, 0], [-0.62, 0, 7.93]], "electronic_permittivity_tensor": [[2.63, 0, -0.01], [0, 2.64, 0], [-0.01, 0, 2.39]], "born_charges_e": [{"site": "Na", "mean": 1.15, "tensor": [[1.08, 0.01, 0], [0.01, 1.1, 0], [0.01, 0.01, 1.26]]}, {"site": "Ca", "mean": 2.32, "tensor": [[2.29, -0.07, -0.03], [0.09, 2.4, -0.03], [-0.03, 0, 2.28]]}, {"site": "Be1", "mean": 1.92, "tensor": [[2.0, 0.12, 0.06], [-0.16, 2.0, -0.04], [-0.09, 0, 1.77]]}, {"site": "Be2", "mean": 1.92, "tensor": [[2.03, -0.15, -0.08], [0.13, 1.97, 0.01], [0.05, -0.07, 1.76]]}, {"site": "B1", "mean": 2.03, "tensor": [[2.61, 0.04, 0.41], [0.09, 2.72, -0.05], [0.36, -0.08, 0.77]]}, {"site": "B2", "mean": 2.02, "tensor": [[2.75, 0, -0.32], [0.04, 2.56, 0.36], [-0.29, 0.34, 0.74]]}, {"site": "O1", "mean": -1.71, "tensor": [[-1.53, -0.26, 0.13], [-0.26, -2.5, 0.01], [0.07, -0.14, -1.1]]}, {"site": "O2", "mean": -1.68, "tensor": [[-2.01, 0.44, -0.2], [0.51, -1.91, -0.02], [-0.26, 0.05, -1.13]]}, {"site": "O3", "mean": -1.7, "tensor": [[-2.34, 0.22, -0.19], [0.2, -1.62, -0.13], [-0.15, -0.17, -1.13]]}, {"site": "O4", "mean": -1.7, "tensor": [[-2.47, 0.3, 0.02], [0.31, -1.52, -0.1], [0.17, -0.11, -1.1]]}, {"site": "O5", "mean": -1.71, "tensor": [[-1.99, 0.39, 0.02], [0.43, -1.96, -0.24], [-0.02, -0.24, -1.17]]}, {"site": "O6", "mean": -1.68, "tensor": [[-1.54, -0.23, 0.15], [-0.16, -2.4, -0.16], [0.15, -0.2, -1.1]]}, {"site": "F", "mean": -1.19, "tensor": [[-0.87, 0.02, 0.05], [0.01, -0.83, 0.08], [0.03, 0.06, -1.86]]}], "infrared_active_frequencies_cm-1": [66, 66, 82, 91, 105, 116, 125, 134, 147, 149, 158, 161, 162, 166, 178, 191, 191, 204, 211, 225, 228, 239, 255, 277, 279, 285, 303, 311, 324, 338, 343, 365, 378, 388, 391, 440, 449, 518, 521, 600, 617, 621, 624, 626, 649, 650, 651, 652, 672, 673, 683, 743, 773, 778, 785, 791, 808, 809, 814, 851, 852, 855, 855, 991, 993, 995, 997, 1236, 1239, 1253, 1256, 1288, 1288, 1298, 1301], "permittivity_that_each_adds": [0.18, 0.25, 0.01, 0.05, 0.0, 0.33, 0.48, 0.19, 0.01, 0.08, 0.03, 0.02, 0.08, 0.03, 0.15, 0.2, 0.27, 0.01, 0.22, 0.22, 0.16, 0.17, 0.01, 0.03, 0.19, 0.15, 0.03, 0.07, 0.0, 0.0, 0.04, 0.0, 0.0, 0.0, 0.0, 0.0, 0.0, 0.08, 0.0, 0.26, 0.04, 0.02, 0.01, 0.0, 0.06, 0.03, 0.01, 0.0, 0.03, 0.02, 0.0, 0.05, 0.02, 0.09, 0.05, 0.01, 0.04, 0.02, 0.0, 0.11, 0.02, 0.0, 0.07, 0.0, 0.0, 0.0, 0.0, 0.0, 0.1, 0.08, 0.01, 0.06, 0.02, 0.07, 0.0], "other_optical_frequencies_cm-1": [], "highest_polar_longitudinal_frequency_cm-1": 1421}, "ground_state": {"method": "r²SCAN", "program": "dft", "energy_above_hull_meV_per_atom": 13, "magnetic_order": "none"}, "notes_on_the_results": {"notes": ["Of the 5.06 that the ions add to the mean permittivity, 0.48 comes from the vibration at 125 cm⁻¹ (kinetic energy 50% O and 28% Na). The lowest vibration that adds 0.1 or more is at 66 cm⁻¹ (60% O, 22% Ca and 10% B), and adds 0.18. The polar vibrations' mean frequency, weighted by what each adds and taken over inverse squares, is 150 cm⁻¹.", "The lowest optical vibration's kinetic energy is 60% O, 22% Ca and 10% B, and the highest one's 73% B and 26% O."]}, "run_times": {"this_property": ["r²SCAN DFPT Γ-point phonons, permittivity and Born charges with their ground state (26 atoms, 42 k-points, further k-points of its own for the field's response): 88 s on 16 vCPUs (AMD EPYC)."]}}